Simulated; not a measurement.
{"material": "amorphous C₅₆H₄₄ at 2.476 g/cm³", "family": "covalent amorphous films", "design": {"base": "C", "second": "H", "second_percent": 44, "third": null, "third_percent": 0, "fourth": null, "fourth_percent": 0, "packing": 103}, "nominal_atomic_percent": {"C": 56.0, "H": 44.0}, "method": "Learned potentials (NEPs) cooled 6 melts of about 146 atoms (starting temperature 4000 K) at 8.8 K/ps, at the design's density. Of several coolings of each, the amorphous one of lowest energy was annealed by the learned potential PET-MAD. The amorphous ones were 6 from NEP89. r²SCAN+rVV10 then relaxed each glass's atoms at 0 K. Springs hindered gas molecules from forming while it was hot, and where there is Si they also hinder any O from bonding to C or H. The density is an input. So fast a quench leaves far more dangling bonds than a real film has, and the composition may really crystallise or unmix. VASP then calculated the cells in r²SCAN+rVV10 at one k-point, without spin. A learned potential proposes how the ions follow a strain or a field, and directions in which it slides are pinned. That can leave one cell's modulus a fifth too high. The moduli are Voigt's averages, an upper bound. Neighbours are counted within 0.4 Å of the sum of their covalent radii but not across four-membered rings, and their means are over the atoms other than hydrogen. The mean bond length averages each kind of bond's median, and leaves out bonds to hydrogen. The formation energy is from the elements' crystals and molecules, with no correction. The electrons' responses are plain r²SCAN's. The spectrum is of independent electrons on a finer mesh, with the empty bands raised by HSE06's shift. The index is at 633 nm, from ε∞ in a finite field, with that spectrum's dispersion.", "check_against_measurements": {"summary": "Against measurements on deposited films, at their measured densities, this method's mean error, and its root-mean-square error in a change, were: Young's modulus 15% high and 31% (9 cases, and 4 with no value); index 31% high and 76% (10 cases, and 7 with no value); dielectric constant κ 4% low and 23% (13 cases, and 1 with no value). Over amorphous materials of all sorts, they were 1% high and 2% for 50 bond lengths, and 1% high and 13% for 53 coordination numbers. The index did no better than predicting no change. No formation energy or thermal conductivity was compared.", "properties": {"Young's modulus": {"bar": "missed, with an error in a change of 31%, against a bar of 22% and 143% for predicting no change", "least_change_taken_as_resolved": "37%"}, "dielectric constant κ": {"bar": "missed, with an error in a change of 23%, against a bar of 15% and 40% for predicting no change", "least_change_taken_as_resolved": "27%"}, "mean bond length": {"bar": "missed, with an error in a change of 2.7% among films, against a bar of 2% and 22% for predicting no change", "least_change_taken_as_resolved": "4%"}, "mean coordination number": {"bar": "missed, with an error in a change of 13% (15% among films), against a bar of 10% and 69% for predicting no change", "least_change_taken_as_resolved": "17%"}}, "failed": {"refractive index": "an error in a change of 76%, against a bar of 3.5% and 18% for predicting no change"}}, "density_g_per_cm3": {"mean": 2.476, "standard_error": 0.0, "cells": 6}, "youngs_modulus_gpa": {"mean": 392.317, "standard_error": 7.419, "cells": 6}, "mean_coordination": {"mean": 3.851, "standard_error": 0.017, "cells": 6}, "mean_bond_length_angstrom": {"mean": 1.501, "standard_error": 0.002, "cells": 6}, "formation_energy_ev_per_atom": {"mean": 0.244, "standard_error": 0.01, "cells": 6}, "pressure_gpa": {"mean": 32.219, "standard_error": 1.341, "cells": 6}, "neighbours": {"C": {"C": {"number": 3.063, "median_distance_angstrom": 1.501}, "H": {"number": 0.787, "median_distance_angstrom": 1.077}}, "H": {"C": {"number": 1.003, "median_distance_angstrom": 1.077}}}, "notes_on_the_results": {"remarks": ["Cell 1 gave no response to a field. Its ε∞ was very uneven or far too large, as a level in the gap can make it, and is left out.", "Cell 2 gave no response to a field. Its gap in r²SCAN is under 0.25 eV, which is too narrow for a finite field.", "Cell 3 gave no response to a field. Its gap in r²SCAN is under 0.25 eV, which is too narrow for a finite field.", "Cell 4 gave no response to a field. Its ε∞ was very uneven or far too large, as a level in the gap can make it, and is left out.", "HSE06's highest filled and lowest empty levels at Γ, which may be a defect's, lie 1.13, 0.25, 0.50, 0.79 eV apart in the cells. It puts the six levels on each side of the gap 0.83 eV further apart, on average, than r²SCAN does."]}, "run_times": ["melt and quenches on learned NEPs in LAMMPS, and an anneal on PET-MAD-S 1.6, 6 runs (145 to 146 atoms): 8,382 to 11,953 s each on 4 vCPUs (AMD EPYC).", "r²SCAN+rVV10 relaxation in VASP, 6 runs (145 to 146 atoms): 298 to 748 s each on 16 vCPUs (AMD EPYC, Intel Xeon).", "r²SCAN response to a field in VASP, 2 runs (145 to 146 atoms): 706 to 1,616 s each on 16 vCPUs (AMD EPYC).", "r²SCAN+rVV10 force constants in VASP, 2 runs (145 to 146 atoms): 509 to 1,558 s each on 16 vCPUs (AMD EPYC, Intel Xeon).", "r²SCAN+rVV10 elastic constants in VASP, 6 runs (145 to 146 atoms): 541 to 1,722 s each on 16 vCPUs (AMD EPYC, Intel Xeon).", "HSE06 levels in VASP, 4 runs (145 to 146 atoms): 70 to 823 s each on 16 vCPUs (AMD EPYC).", "r²SCAN optical spectrum in VASP, 4 runs (145 to 146 atoms): 445 to 748 s each on 16 vCPUs (AMD EPYC, Intel Xeon).", "r²SCAN response to a field in VASP, with no result, 2 runs: 76 to 250 s each on 16 vCPUs (AMD EPYC)."]}